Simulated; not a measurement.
{"formula": "Mn2NiZn", "space_group": "P4mm", "property": "electric field gradients and quadrupole couplings", "method": {"name": "r²SCAN", "program": "our DFT code", "known_error": "In our tests on 74 crystals, none a known magnet or with a U, 83 quadrupole couplings lay typically 10% from the measured ones, but small ones can be far off, and in four salts with nearly degenerate d orbitals Fe's Mössbauer splittings were mostly 1.6 to 3 times too large."}, "notes": ["The gradients are for atoms at rest. Vzz is the tensor's principal value of largest size. A coupling is the size of eQVzz/h, for the isotope's tabulated quadrupole moment Q (Stone, IAEA, INDC(NDS)-0833, 2021). A site's number counts its element's sites in the structure's order.", "The gradient at Ni is less sure than the known error says. In our repeats of gradients over 0.3 × 10²¹ V/m² that passed our other checks, our DFT code's and VASP's sizes differed by over a quarter at 17 of 48 sites of Ni and 12 of 44 of Ir, against 4% of all others.", "The gradients are those of the magnetic state, whose order, uneven filling of the orbitals or slight distortion can give a site a gradient or an asymmetry that the structure's symmetry forbids. Where it makes a site's atoms differ, the largest is given. An NQR line leaves out the hyperfine field of that order, which would split it.", "The remaining notes are on the crystal's structure and ground state.", "r²SCAN can give a metal moments that are too large, or that the real one lacks, and can choose the wrong order.", "r²SCAN's large moments on Mn made several metals' volumes over 5% too large in our tests."], "caution": "Some of these results are doubtful; see the notes after them.", "values": {"sites": {"Mn1": {"Vzz_1e21_V_per_m2": -3.12, "asymmetry": 0.0, "Vzz_axis": "along c (towards a neighbouring Ni)", "isotope": "55Mn", "quadrupole_coupling_size_MHz": 24.9, "highest_NQR_line_MHz": 7.46}, "Mn2": {"Vzz_1e21_V_per_m2": 0.6, "asymmetry": 0.0, "Vzz_axis": "along c (towards a neighbouring Zn)", "isotope": "55Mn", "quadrupole_coupling_size_MHz": 4.79, "highest_NQR_line_MHz": 1.44}, "Ni": {"Vzz_1e21_V_per_m2": -1.3, "asymmetry": 0.0, "isotope": "61Ni", "quadrupole_coupling_size_MHz": 5.09, "highest_NQR_line_MHz": 2.54}, "Zn": {"Vzz_1e21_V_per_m2": -1.75, "asymmetry": 0.0, "isotope": "67Zn", "quadrupole_coupling_size_MHz": 5.16, "highest_NQR_line_MHz": 1.55}}}, "structure": {"cell": {"a": 3.071, "c": 5.501}, "sites": [["Mn", "1a", 0, 0, 0], ["Mn", "1b", 0.5, 0.5, 0.2537], ["Ni", "1a", 0, 0, 0.497], ["Zn", "1b", 0.5, 0.5, 0.7268]], "relaxed_in": "r²SCAN", "starting_structure": "a calculated one from the Alexandria database"}, "ground_state": {"method": "r²SCAN", "program": "our DFT code", "energy_above_hull_meV_per_atom": 23, "magnetic_order": "antiferromagnetic"}, "notes_on_the_results": {"notes": ["By Löwdin's projections, Mn1's d orbitals hold 5.66 electrons, and dxy + dx²−y² − (dxz + dyz)/2 − dz² is −0.02, with z along the axis of Vzz; Mn2's d orbitals hold 5.65 electrons, and dxy + dx²−y² − (dxz + dyz)/2 − dz² is +0.06, with z along the axis of Vzz. These counts move charge from anions to cations, so they compare only between sites with like neighbours, and to about 0.03 electron. A positive imbalance makes Vzz more positive, but uneven p orbitals, which aren't counted, often outweigh it.", "At Ni and Zn, a coarser mesh of k-points may change the gradient by up to a quarter, or by 0.04 × 10²¹ V/m² where it is small."]}, "run_times": {"this_property": ["Our DFT code, r²SCAN single point with electric field gradients, 2 runs (8 atoms, spin-polarised): 38 s (1,800 k-points) and 59 s (3,610 k-points) on 16 vCPUs (AMD EPYC).", "Our DFT code, r²SCAN single point (8 atoms, 864 k-points, spin-polarised): 3.4 min on 4 vCPUs (Intel Xeon).", "Together these used 39 vCPU-minutes."]}}